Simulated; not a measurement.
{"material": "amorphous Fe₈₀.₂B₁₁.₂Si₈.₆", "nominal_atomic_percent": {"B": 11.2, "Fe": 80.2, "Si": 8.6}, "how_its_cells_were_made": "The learned potential PET-OMat-S 1.0 cooled 4 melts of about 102 atoms (starting temperature 2500 to 3000 K) at 68 to 82 K/ps, with its pressure corrected to DFT's, to 45% of their starting temperature, and then to 300 K in a few ps. VASP, in r²SCAN at one k-point, with collinear spin from a ferromagnetic start, then relaxed each glass's atoms and volume at 0 K. So fast a quench leaves more disorder than a real glass has, and the composition may really crystallise or unmix.", "cell": "Number 3 of 4. One cell's values scatter about the glass's.", "atoms_in_the_cell": {"B": 12, "Fe": 81, "Si": 8}, "structure": {"method": "A learned potential's quench, relaxed in r²SCAN by VASP.", "cubic_cell_side_angstrom": 10.407, "positions_angstrom": {"B": [[1.15, 4.35, 5.84], [2.72, 6.5, 2.44], [5.78, 1.69, 6.34], [5.87, 5.16, 8.07], [9.8, 4.98, 8.72], [5.98, 6.29, 2.7], [0.91, 1.73, 0.57], [2.2, 3.06, 0.69], [4.92, 3.19, 6.01], [8.1, 0.72, 8.75], [1.05, 2.9, 1.95], [1.87, 7.5, 7.22]], "Fe": [[1.71, 5.71, 4.11], [4.42, 7.65, 2.05], [4.89, 9.24, 8.03], [2.18, 10.35, 7.62], [2.66, 1.09, 1.45], [6.58, 2.2, 4.59], [10.14, 1.5, 2.5], [5.2, 9.93, 1.35], [0.7, 7.34, 2.33], [8.57, 7.34, 6.25], [7.95, 5.24, 7.81], [9.76, 3.4, 6.44], [2.64, 4.59, 9.82], [5.11, 8.35, 4.22], [6.71, 9.42, 9.86], [10.3, 5.91, 0.39], [0.73, 3.46, 4.01], [4.15, 5.99, 4.05], [0.81, 7.74, 5.32], [3.54, 8.05, 6.15], [8.02, 1.17, 6.39], [3.69, 10.19, 3.2], [2.56, 9.04, 1.16], [7.63, 2.11, 2.33], [8.65, 2.84, 8.52], [0.17, 3.6, 10.23], [1.22, 10.35, 9.82], [4.0, 4.06, 7.85], [0.3, 8.66, 7.8], [2.61, 8.45, 8.95], [6.18, 0.2, 3.48], [9.72, 5.68, 4.22], [8.78, 2.89, 4.33], [4.3, 2.8, 10.37], [10.4, 9.71, 1.49], [1.15, 3.94, 7.96], [8.07, 5.37, 10.16], [7.77, 9.34, 7.56], [6.36, 4.2, 1.27], [6.92, 8.37, 2.56], [1.19, 6.28, 8.78], [6.38, 3.52, 9.25], [0.0, 1.28, 5.16], [6.15, 1.05, 8.24], [2.66, 8.02, 3.8], [6.58, 7.13, 8.7], [9.69, 9.57, 5.83], [4.21, 5.1, 1.78], [5.07, 1.97, 2.14], [1.55, 4.89, 1.79], [8.66, 0.27, 3.79], [3.96, 1.67, 7.42], [2.14, 2.08, 9.17], [2.69, 10.16, 5.37], [10.14, 0.89, 7.8], [2.53, 5.74, 6.48], [9.14, 7.15, 8.8], [9.18, 8.16, 3.64], [8.7, 7.91, 0.81], [7.37, 9.15, 5.06], [5.31, 10.18, 5.91], [9.22, 9.54, 9.54], [10.37, 5.9, 6.76], [3.96, 0.28, 9.76], [6.62, 1.48, 0.12], [1.79, 2.17, 6.42], [9.43, 1.26, 10.36], [8.0, 10.21, 1.46], [4.23, 1.66, 4.72], [3.12, 3.8, 5.27], [6.27, 6.83, 0.72], [9.48, 4.04, 2.14], [6.73, 3.39, 6.95], [5.42, 5.41, 6.05], [8.2, 6.14, 2.23], [0.87, 9.74, 3.67], [4.16, 6.66, 8.13], [2.64, 6.74, 0.35], [7.03, 6.72, 4.47], [3.0, 3.26, 2.81], [7.13, 4.47, 3.49]], "Si": [[4.58, 8.21, 10.14], [5.0, 3.79, 3.82], [8.01, 4.88, 5.6], [8.24, 3.17, 0.36], [1.98, 1.46, 3.89], [0.62, 8.09, 10.27], [5.99, 7.81, 6.47], [4.9, 5.25, 9.93]]}}, "density": {"method": "The volume that VASP's r²SCAN gave after the learned potential's quench.", "known_error": "Against 31 measured amorphous metals it was 3% high on average, and its root-mean-square error in a change was 9%.", "g_per_cm3": 7.19}}